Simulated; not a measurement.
{"formula": "La2MgNi2", "space_group": "Cmmm", "property": "optical response and colour of a metal", "method": {"name": "r²SCAN", "program": "dft", "known_error": "In our tests on 21 metals, its reflectance near 633 nm missed the measured one by 4 percentage points in the median, but by 19 to 28 in copper, TiN and AuAl₂, and in an earlier test by 38 in VN."}, "notes": ["The spectrum is that of independent particles, without local fields or spin–orbit coupling. The free electrons' damping isn't calculated, but taken as 0.1 eV. The transitions between bands are smeared by 0.1 eV, and their lifetimes, which would smooth peaks and dips, are left out.", "A reflectance is a flat surface's at normal incidence, and the colour is that of its mirror reflection in daylight. They and ε are means over polarisations. The film is free-standing and has that mean ε, and the sunlight is AM1.5G. The sphere is far smaller than the wavelength, and a value for a range is a mean over photon energy.", "r²SCAN misplaces the f levels of La, so the transitions from or to them are unreliable.", "The lowest plasmon is taken as the first energy at which ε₁ rises through zero with an ε₂ under 2, or under 5 if that zero is sharp. The strongest peak of energy loss can lie far higher. Over 8 eV ε₁ often grazes zero, so the plasmon can be many eV wide, and another zero could have counted. Its energy hasn't been tested against measurement."], "values": {"unscreened_plasma_energy_of_free_electrons_eV": 3.66, "least_unscreened_plasma_energy_over_polarisations_eV": 2.98, "polarisation_of_plasmon_and_onset": "along a", "lowest_plasmon_eV": 11.01, "interband_onset_eV": null, "reflectance_percent": {"450 nm": 54, "550 nm": 57, "633 nm": 57, "650 nm": 59}, "permittivity_at_633_nm": {"ε1": -5.5, "ε2": 17}, "interband_ε2": {"0.5 eV": 53, "0.75 eV": 47, "1 eV": 32, "1.25 eV": 28, "1.5 eV": 29, "2 eV": 17, "3 eV": 10, "5 eV": 4.8}, "plasmonic_quality_−ε1/ε2_at_633_nm": 0.32, "colour_CIELAB": {"L*": 80, "a*": 0, "b*": 2, "C*": 2}, "sunlight_absorbed_by_an_opaque_piece_percent": 39, "daylight_through_a_10_nm_film_percent": 27, "width_of_hyperbolic_range_eV": 0.0, "absorption_of_a_small_sphere_in_water_um2_per_um3": {"400 to 700 nm": 20, "700 to 1350 nm": 5.0}, "mean_interband_ε2_from_800_to_2500_nm": 37}, "structure": {"cell": {"a": 4.009, "b": 15.145, "c": 3.883}, "sites": [["La", "4i", 0, 0.1409, 0], ["Mg", "2c", 0.5, 0, 0.5], ["Ni", "4j", 0, 0.298, 0.5]], "relaxed_in": "r²SCAN", "starting_structure": "a calculated one from the Alexandria database"}, "ground_state": {"method": "r²SCAN", "program": "dft", "energy_above_hull_meV_per_atom": 0, "magnetic_order": "none"}, "notes_on_the_results": {"notes": ["The free electrons' plasma energy is 3.66 eV (4.3 along a, 3.0 along b and 3.6 along c). The plasmon is given for light polarised along a, where the crystal conducts best. With the transitions between bands, the lowest plasmon lies at 11.01 eV, where that polarisation's ε₁ rises through zero and ε₂, with the free electrons' part, is 0.55.", "For light polarised along a, the ε₂ of the transitions between bands is already over 1 at 0.3 eV, the lowest energy that is looked at, so no onset is given. A clear window, in which it stays under 1 just above the plasmon, is looked for only where the plasmon lies under 5 eV.", "At 633 nm, by axis, ε is −7.2 + 18i along a, −1.9 + 12i along b and −7.5 + 21i along c. Depending on the polarisation, it reflects 61% along a, 49% along b and 62% along c, a contrast of 13 points.", "The absorption of a small sphere of it in water has no strong, clear peak between 0.5 and 5 eV, but rises to 102 μm² per μm³ by 5 eV. The sphere's plasmon needs ε₁ near −3.5 and a small ε₂.", "From 0.91 eV to 1.60 eV, ε₁ is negative for one polarisation and positive for another, and that is the widest of several such stretches. But to count as hyperbolic it has to be larger in size than ε₂ in both, and no such range is 0.05 eV wide. Within that stretch it comes nearest at 1.20 eV, where ε is −5.3 + 32i along a, −18 + 31i along b and 12 + 27i along c."]}, "run_times": {"this_property": ["r²SCAN single point with independent-particle optics (5 atoms, 512 k-points, 256-point k-mesh for the optics, 104 bands, k·p interpolation between the k-points): 91 s on 4 vCPUs (Intel Xeon)."]}}